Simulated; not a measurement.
{"formula": "TaFe2Ir", "space_group": "P4/mmm", "property": "optical response and colour of a metal", "method": {"name": "r²SCAN", "program": "dft", "known_error": "In our tests on 21 metals, its reflectance near 633 nm missed the measured one by 4 percentage points in the median, but by 19 to 28 in copper, TiN and AuAl₂, and in an earlier test by 38 in VN."}, "notes": ["The spectrum is that of independent particles, without local fields or spin–orbit coupling. The free electrons' damping isn't calculated, but taken as 0.1 eV. The transitions between bands are smeared by 0.1 eV, and their lifetimes, which would smooth peaks and dips, are left out.", "A reflectance is a flat surface's at normal incidence, and the colour is that of its mirror reflection in daylight. They and ε are means over polarisations. The film is free-standing and has that mean ε, and the sunlight is AM1.5G. The sphere is far smaller than the wavelength, and a value for a range is a mean over photon energy.", "These are the figures of the magnetic order that is given, and can change much with that order. The plasma energy and colour can be far off if the moments are false.", "The lowest plasmon is taken as the first energy at which ε₁ rises through zero with an ε₂ under 2, or under 5 if that zero is sharp. The strongest peak of energy loss can lie far higher. Over 8 eV ε₁ often grazes zero, so the plasmon can be many eV wide, and another zero could have counted. Its energy hasn't been tested against measurement.", "The remaining notes are on the crystal's structure and ground state.", "r²SCAN puts the magnetic metals Cr, Fe and Co too low in energy beside many of their compounds, so one that has been made can seem unstable, most of all where that element is among its competing phases.", "r²SCAN can give a metal moments that are too large, or that the real one lacks, and can choose the wrong order."], "structure": {"cell": {"a": 3.861, "c": 3.66}, "sites": [["Ta", "1a", 0, 0, 0], ["Fe", "2e", 0, 0.5, 0.5], ["Ir", "1c", 0.5, 0.5, 0]], "relaxed_in": "r²SCAN", "starting_structure": "a calculated one from the Alexandria database"}, "values": {"unscreened_plasma_energy_of_free_electrons_eV": 5.2, "least_unscreened_plasma_energy_over_polarisations_eV": 5.12, "polarisation_of_plasmon_and_onset": "none, as they are those of the mean ε", "lowest_plasmon_eV": 15.75, "interband_onset_eV": null, "reflectance_percent": {"450 nm": 55, "550 nm": 57, "633 nm": 58, "650 nm": 59}, "permittivity_at_633_nm": {"ε1": 1.0, "ε2": 28}, "interband_ε2": {"0.5 eV": 58, "0.75 eV": 43, "1 eV": 34, "1.25 eV": 34, "1.5 eV": 35, "2 eV": 27, "3 eV": 20, "5 eV": 12}, "colour_CIELAB": {"L*": 80, "a*": 0, "b*": 2, "C*": 2}, "sunlight_absorbed_by_an_opaque_piece_percent": 39, "daylight_through_a_10_nm_film_percent": 16, "width_of_hyperbolic_range_eV": 0.0, "absorption_of_a_small_sphere_in_water_um2_per_um3": {"400 to 700 nm": 11, "700 to 1350 nm": 4.0}, "mean_interband_ε2_from_800_to_2500_nm": 39}, "ground_state": {"method": "r²SCAN", "program": "dft", "energy_above_hull_meV_per_atom": 101, "magnetic_order": "antiferromagnetic"}, "notes_on_the_results": {"notes": ["The free electrons' plasma energy is 5.20 eV (5.1 across c and 5.4 along c). The mean ε₁ first rises through zero at 1.09 eV, but with an ε₂ of 36 that is too damped to count as a plasmon. The lowest zero that is sharp, or has little loss, is the plasmon at 15.75 eV.", "The mean ε₂ of the transitions between bands is already over 1 at 0.3 eV, the lowest energy that is looked at, so no onset is given. A clear window, in which it stays under 1 just above the plasmon, is looked for only where the plasmon lies under 5 eV.", "At 633 nm, by axis, ε is 2.3 + 27i across c and −1.6 + 31i along c. Depending on the polarisation, it reflects 57% across c and 61% along c, a contrast of 4 points.", "The absorption of a small sphere of it in water has no strong, clear peak between 0.5 and 5 eV, but rises to 42 μm² per μm³ by 5 eV. The sphere's plasmon needs ε₁ near −3.5 and a small ε₂.", "From 1.86 eV to 3.47 eV, ε₁ is negative for one polarisation and positive for another, and that is the widest of several such stretches. But to count as hyperbolic it has to be larger in size than ε₂ in both, and no such range is 0.05 eV wide. Within that stretch it comes nearest at 2.80 eV, where ε is 2.9 + 22i across c and −4.5 + 20i along c."]}, "run_times": {"this_property": ["r²SCAN single point with independent-particle optics (4 atoms, 3,744 k-points, 1,872-point k-mesh for the optics, 71 bands, k·p interpolation between the k-points, spin-polarised): 48 s on 16 vCPUs (AMD EPYC)."]}}